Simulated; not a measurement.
{"formula": "C18H18Br2N2", "space_group": "P2_1/c", "property": "point defect", "of": {"defect": "S on N's site"}, "method": {"name": "DD-RSH-CAM supercell at one k-point, with the atoms held where r²SCAN+rVV10 left them after a search in PBEsol, and corrected for its size", "program": "VASP 6.6.1, with our DFT code for the band gap and the permittivities, and pydefect 0.10.1 for the correction", "known_error": "Seventeen donors' levels were 0.19 eV from measured ones on average, but the six deeper than 0.1 eV were 0.4 off and the worst 1.7."}, "notes": ["Charges from +1 to −1 were calculated, in a supercell of 160 atoms whose images lie 12.4 Å apart. There, at one mean-value k-point, away from Γ, VASP relaxed eleven defect structures with PBEsol, and then, with r²SCAN+rVV10, the best at each charge that the defect held. A relaxation stops, often at its first step in the second functional, once it is predicted to gain under 4 meV more in the first or 8 meV in the second, and that gain is counted. One that runs out of steps may have up to 50 meV left. The size correction (after Kumagai and Oba) uses a static permittivity taken as 2.7 to 4.0 by axis. In our DFT code's perturbation theory with r²SCAN a polar vibration is too near zero in frequency to fix the permittivity, and that vibration is taken as real and very soft.", "Only the nearest neighbours are listed, so longer bonds may be left out.", "The remaining notes are on the crystal's structure and ground state.", "In a crystal of molecules, the gap in r²SCAN+rVV10 was typically 35 to 45% narrower than by G₀W₀ in our tests."], "caution": "Some of these results are doubtful; see the notes after them.", "structure": {"cell": {"a": 11.136, "b": 9.302, "c": 8.221, "beta": 98.41}, "sites": [["C", "4e", 0.0049, 0.1863, 0.4483], ["C", "4e", 0.0099, 0.0305, 0.2155], ["C", "4e", 0.0559, 0.6169, 0.1899], ["C", "4e", 0.1301, 0.1745, 0.4892], ["C", "4e", 0.1346, 0.0169, 0.2541], ["C", "4e", 0.1866, 0.638, 0.2363], ["C", "4e", 0.193, 0.0906, 0.3905], ["C", "4e", 0.3699, 0.6312, 0.4157], ["C", "4e", 0.433, 0.0105, 0.9675], ["H", "4e", 0.039, 0.0264, 0.8885], ["H", "4e", 0.0463, 0.7514, 0.9766], ["H", "4e", 0.1853, 0.5474, 0.6776], ["H", "4e", 0.1775, 0.2293, 0.596], ["H", "4e", 0.2353, 0.6827, 0.1406], ["H", "4e", 0.3879, 0.7073, 0.5184], ["H", "4e", 0.3868, 0.0607, 0.0617], ["H", "4e", 0.4076, 0.6782, 0.311], ["H", "4e", 0.4224, 0.0838, 0.862], ["N", "4e", 0.2401, 0.6097, 0.3803], ["Br", "4e", 0.3646, 0.0757, 0.4434]], "relaxed_in": "r²SCAN+rVV10", "starting_structure": "a measured one from the Crystallography Open Database"}, "values": {"host_band_gap_eV": 5.75, "stable_charges": [1, 0, -1], "transition_levels": [{"charges": "+1/0", "above_valence_band_eV": 2.08, "below_conduction_band_eV": 3.67}, {"charges": "0/-1", "above_valence_band_eV": 5.16, "below_conduction_band_eV": 0.59}]}, "ground_state": {"method": "r²SCAN+rVV10", "program": "our DFT code", "energy_above_hull_meV_per_atom": 255, "magnetic_order": "none"}, "notes_on_the_results": {"notes": ["VASP then ran DD-RSH-CAM on three of the defect's structures and on the perfect cell, with the atoms held. Those are the states that were stable in r²SCAN or might become so, and the hybrid hasn't tested any other charge. The valence-band top is the perfect cell's highest level, moved by r²SCAN's step from its k-point to the true top, and the gap of 5.7 eV is DD-RSH-CAM's by our DFT code. DD-RSH-CAM's share of exact exchange falls from 100% at short range to 34% at long range, which is the inverse of the crystal's electronic permittivity, and is half way between at 0.4 Å.", "As the Fermi level rises through the gap, the defect's charge goes from +1 to 0, then −1. (+1/0) lies 2.08 eV above the valence-band top and 3.67 eV below the conduction-band bottom. (0/−1) lies 5.16 eV above the valence-band top and 0.59 eV below the conduction-band bottom.", "Counting from the valence-band top, the study from r²SCAN+rVV10's energies, in HSE06's gap of 4.2 eV, has (+1/0) at 1.37 eV; (0/−1) at 3.95 eV. That puts (+1/0) 2.78 eV and (0/−1) 0.21 eV below HSE06's conduction-band bottom.", "At a charge of +1, it has 2 C at 1.65 to 1.80 Å, where N had 2 C at 1.27 to 1.45 Å, and lies 0.3 Å off the site. At a charge of 0, with one unpaired electron and 42% of the atoms' spin on two C, it has 2 C at 1.70 to 1.81 Å, where N had 2 C at 1.27 to 1.45 Å, and lies 0.7 Å off the site. At a charge of −1, it has 2 C at 1.73 to 1.79 Å, where N had 2 C at 1.27 to 1.45 Å, and lies 0.8 Å off the site.", "At a charge of −1, DD-RSH-CAM leaves a force of 1.3 eV/Å, net of any in the perfect cell, on an atom, so that state might gain up to some tenths of an eV by relaxing."]}, "run_times": {"this_property": ["Our DFT code, r²SCAN DFPT permittivity and Born charges with their ground state (80 atoms, 12 k-points, further k-points of its own for the field's response): 50 s on 16 vCPUs (Intel Xeon).", "Our DFT code, RPA@r²SCAN dielectric matrix at one q-point with its ground state (80 atoms, 1 k-point, 3,514 empty bands, 100 eV screening cutoff): 3.9 min on 16 vCPUs (Intel Xeon).", "Our DFT code, DD-RSH-CAM single point (80 atoms, 8 k-points): 3.0 min on 32 vCPUs (Intel Xeon).", "Our DFT code, DD-RSH-CAM's screened stand-in single point with band energies (80 atoms, 8 k-points, bands at 1 k-point): 2.9 min on 32 vCPUs (Intel Xeon).", "Our DFT code, r²SCAN single point, 2 runs (80 atoms): 9 s (12 k-points) and 15 s (54 k-points) on 16 vCPUs.", "Our DFT code, r²SCAN single point with band energies, 3 runs (80 atoms): from 21 s (12 k-points, bands at 20 k-points) to 30 s (12 k-points, bands at 51 k-points) on 16 vCPUs (Intel Xeon), summing to 74 s.", "Our DFT code, HSE06 single point with band energies (80 atoms, 8 k-points, bands at 1 k-point): 1.9 min on 32 vCPUs (Intel Xeon).", "Our DFT code, r²SCAN DFPT Γ-point phonons, permittivity and Born charges with their ground state (80 atoms, 12 k-points, further k-points of its own for the field's response): 5.4 min on 16 vCPUs (Intel Xeon).", "pydefect, finite-size charge corrections, 12 runs: 2 to 3 s each on 4 vCPUs (AMD EPYC), summing to 25 s.", "Its runs, timed or not, include those on the perfect crystal, and the semilocal search for the defect's structures."]}}